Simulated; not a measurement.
{"formula": "Ti2GeC", "space_group": "P6_3/mmc", "property": "the elastic constants, and the bulk, shear and Young's moduli", "method": {"name": "small strains, starting from the crystal as relaxed in r²SCAN", "program": "VASP 6.6.1", "run_in": "r²SCAN", "as_run": ["VASP strained the relaxed crystal, in r²SCAN."], "in_general": "The cell is strained slightly along each independent direction, its atoms are relaxed, and the elastic constants are read from the stresses, in the ground state's own method and magnetic order. The moduli are Hill's means for a dense polycrystal at 0 K. They say how a perfect crystal gives at first, and nothing of when it yields or breaks. Our DFT code, VASP or ABINIT gives the forces and stresses, and our own scripts fit the constants to them. Outside our DFT code they also relax the atoms, and they correct VASP's stress for its cutoff."}, "notes": ["VASP strained the relaxed crystal, in r²SCAN."], "structure": {"cell": {"a": 3.086, "c": 12.895}, "sites": [["Ti", "4f", "1/3", "2/3", 0.5893], ["Ge", "2c", "1/3", "2/3", 0.25], ["C", "2a", 0, 0, 0]], "relaxed_in": "r²SCAN", "starting_structure": "a calculated one from the Materials Project"}, "values": {"bulk_modulus_in_GPa": 167, "shear_modulus_in_GPa": 114, "Young's_modulus_in_GPa": 279}, "notes_on_the_results": {"notes": ["Elastic constants in GPa (atoms relaxed under strains of about 2%, x along a and y in the plane of a and b): C₁₁ = 307, C₁₂ = 83.8, C₁₃ = 101, C₃₃ = 315, C₄₄ = 124.", "A polycrystal, by Hill's mean: bulk modulus 167 GPa, shear modulus 114 GPa, Young's modulus 279 GPa, Poisson's ratio 0.22."]}, "run_times": {"this_calculation": ["The learned potential PET-OMat, finite-difference Hessian to precondition DFT's relaxation, 4 runs (8 atoms): 9 to 11 s each on 4 vCPUs (AMD EPYC), summing to 40 s.", "VASP, r²SCAN relaxation in a fixed cell for the elastic constants, 2 runs (8 atoms, 2,904 k-points): 12 min (3 steps) and 18 min (4 steps) on 16 vCPUs (AMD EPYC).", "VASP, r²SCAN relaxation in a fixed cell for the elastic constants, 2 runs (8 atoms, 2,904 k-points): 55 min (3 steps) and 62 min (4 steps) on 32 vCPUs (AMD EPYC).", "Together these used 70 vCPU-hours."]}}